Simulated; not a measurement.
{"material": "Fm-3m PrH₂(110) on C2/m Ti₈Se₃(001)", "family": "joints between two conductors", "design": {"substrate": "Ti8Se3", "film": "PrH2", "fit": 1}, "method": "One abrupt interface between two stoichiometric slabs in vacuum, at 0 K, with the film strained to the substrate. Indices are on the axes of each space group's standard setting. Each crystal was relaxed beforehand in r²SCAN+rVV10 in VASP. The learned potential PET-MAD ranked its faces and endings, and with D3 chose the arrangement, and but for magnetic metals and some other magnets set the film's thinning and inner displacements and each slab's far face, which DFT holds as they are. r²SCAN+rVV10 in our DFT code (PAW, 480 eV, dipole correction) relaxed up to 6 Å on each side of the interface, and the same atoms of each slab alone, for up to three pairs of endings. The values are those of the pair with the highest work of separation less the cost of its two cuts, which is the potential's less what the bare slabs gain in DFT.", "check_against_measurements": {"summary": "The works were compared with published values for 30 pairs. The 6 pairs of solid elements, whose values rest on estimated surface energies, were 0.27 J/m² off (root mean square), but the 24 of a metal on a carbide, nitride or boride, mostly measured as liquid drops and then raised by 28% (the median by which the solid metals' calculated surface energies exceed their liquids' measured surface tensions), were 1.3 J/m² too high on average, and their differences hardly beat predicting none (1.15 against 1.26 J/m²). The work functions of 41 faces, nearly all of elements, were 0.31 eV off, and 0.11 eV too low on average. Works between other compounds, and the distance, are unchecked. About a fifth of the library was added after this comparison: most of its magnets, ordered alloys and semimetals, every crystal of over 24 atoms, and those with Pr, Nd or a noble gas.", "properties": {"work of separation": {"bar": "missed, with an error in a change of 1.18 J/m², against a bar of 0.45 and 1.44 for predicting no change", "least_change_taken_as_resolved": "1.45 J/m²"}, "contact potential": {"bar": "missed, with an error in a change of 0.41 eV, against a bar of 0.30 and 0.82 for predicting no change", "least_change_taken_as_resolved": "0.45 eV"}}}, "warnings": ["The 4f electrons of Pr are held in the core, as for a trivalent atom, by pslibrary's PAW files with an added f projector that was set by agreement with VASP.", "Only those faces of Ti₈Se₃ that have small cells were tried, so it may have one of lower energy.", "Nothing tests how far the two crystals would react in time, or whether this interface could be grown. Other faces, endings or oxygen contents can give very different values."], "caution": "Some of these results are doubtful; see the notes after them.", "substrate": {"formula": "Ti8Se3", "space_group": "C2/m", "lattice_lengths_A": [25.433, 3.429, 19.602], "face": "(001)", "cells_in_the_ending": 1, "outer_planes_before_relaxing": "Ti, Ti₂Se at 0.6 Å, Se at 1.2 Å, Ti at 1.6 Å", "on_the_relaxed_bare_face": "each element's outermost atom lies at a depth of 0.0 Å for Se and 0.2 Å for Ti", "bare_work_function_eV": 3.74}, "film": {"formula": "PrH2", "space_group": "Fm-3m", "lattice_lengths_A": [5.542, 5.542, 5.542], "face": "(110)", "cells_in_the_ending": 1, "outer_planes_before_relaxing": "PrH₂, PrH₂ at 2.0 Å", "on_the_relaxed_bare_face": "each element's outermost atom lies at a depth of 0.0 Å for H and 0.2 Å for Pr", "note": "The lattice lengths are the unstrained crystal's, and the bare levels the strained film's.", "bare_work_function_eV": 1.91}, "fit": "4 cells of PrH₂(110) on 2 of Ti₈Se₃(001), with [1-12] along [010], in 87.2 Å² and 160 atoms; the film is strained by +2.6% and −2.2% in the plane and −0.7% along its normal", "values": {"work_of_separation_J_per_m2": 1.57, "shortest_distance_across_A": 1.91, "contact_potential_eV": -1.83}, "standard_errors": {}, "definitions": {"work_of_separation_J_per_m2": "The energy to part the interface into two relaxed slabs, with the film still strained.", "shortest_distance_across_A": "The shortest distance between an atom of the substrate and one of the film.", "contact_potential_eV": "The film's work function less the substrate's, on the bare faces that join."}, "search": ["the learned potential PET-MAD, with D3's dispersion, relaxed 30 placings of 3 pairs of endings, and has a work of separation of 1.71 J/m² for this one", "Ti₈Se₃ ends, before relaxing and in one cell of its face, in Ti, Ti₂Se at 0.6 Å, Se at 1.2 Å, Ti at 1.6 Å", "PrH₂ ends, before relaxing and in one cell of its face, in PrH₂, PrH₂ at 2.0 Å", "the potential has no spin, and was given La in place of Pr"], "other_endings": ["in the same DFT with Ti₈Se₃ ending in TiSe, Se at 0.3 Å, Ti at 0.7 Å, Ti at 1.1 Å, which ranks 0.20 J/m² behind: contact potential −2.20 eV and work of separation 1.38 J/m², with a bare work function of 4.11 eV for Ti₈Se₃ and H–Ti nearest across (its joined cell's furthest atom, of H, moved 1.91 Å; less sure, for a rearranged joined cell)", "in the same DFT with Ti₈Se₃ ending in TiSe, Ti at 0.9 Å, Ti₂Se at 1.5 Å, Se at 2.1 Å (the cut goes through a plane of TiSe₂, and leaves it partly filled, with TiSe), which ranks 0.38 J/m² behind: contact potential −1.51 eV and work of separation 1.22 J/m², with a bare work function of 3.42 eV for Ti₈Se₃ and H–Ti nearest across (its joined cell's furthest atom, of H, moved 2.41 Å; less sure, for a rearranged joined cell)"], "bonding": "shortest distance across 1.91 Å (H–Ti, the film's atom first); contacts within 1.17 times their covalent radii and 0.7 Å of both atoms' shortest: H–Ti 9.2 per nm² at 1.91–2.18 Å, Pr–Se 5.7 per nm² at 3.05–3.57 Å, Pr–Ti 2.3 per nm² at 3.54–3.63 Å", "structure": {"cell_A": [[-6.857, 0.0, 0.0], [1.714, -12.716, 0.0], [0.0, 0.0, 40.96]], "symbols": "Ti Se Se Ti Ti Ti Ti Ti Ti Se Se Ti Ti Ti Ti Ti Ti Se Se Ti Ti Se Ti Ti Se Ti Ti Ti Ti Ti Ti Se Se Ti Ti Ti Ti Ti Ti Se Ti Ti Se Ti Ti Se Se Ti Ti Ti Ti Ti Ti Se Se Ti Ti Ti Ti Ti Ti Se Se Ti Ti Se Ti Ti Se Ti Ti Ti Ti Ti Ti Se Se Ti Ti Ti Ti Ti Ti Se Ti Ti Se Ti Pr H H Pr H H Pr H H Pr H H Pr H H Pr H H Pr H H Pr H H Pr H H Pr H H Pr H H Pr H H Pr H H Pr H H Pr H H Pr H H Pr H H Pr H H Pr H H Pr H H Pr H H Pr H H Pr H H Pr H H", "substrate_atoms": 88, "positions_from_the_learned_potential_A": [[-0.0, -3.49, 7.06], [-5.15, -5.37, 6.81], [-0.0, -8.65, 7.07], [0.01, -11.08, 7.68], [-5.15, -1.3, 7.75], [-0.0, -6.45, 8.46], [-5.14, -9.19, 8.9], [-5.15, -4.16, 9.14], [-5.14, -12.4, 9.35], [-0.0, -2.31, 9.38], [-0.0, -8.16, 10.58], [0.0, -10.87, 10.68], [-5.15, -6.32, 10.85], [-5.14, -1.31, 11.07], [-0.0, -4.09, 11.42], [-5.14, -9.19, 12.12], [-5.14, -12.1, 12.5], [0.0, -1.99, 12.88], [-5.14, -5.02, 13.14], [0.0, -7.01, 13.21], [0.0, -10.35, 14.05], [-5.14, -8.44, 14.62], [-5.14, -1.1, 14.65], [-0.0, -3.79, 14.72], [-5.14, -11.9, 15.21], [-5.14, -5.94, 15.61], [0.0, -8.09, 16.54], [-5.14, -3.34, 16.82], [-0.0, -1.09, 17.02], [-0.0, -11.48, 17.08], [0.01, -5.5, 17.69], [-5.12, -9.64, 17.73], [0.01, -3.07, 18.73], [-5.12, -7.21, 18.85], [-5.14, -1.24, 19.37], [-5.09, -11.71, 19.39], [0.0, -9.35, 19.58], [-5.12, -4.55, 19.98], [-0.02, -6.84, 20.89], [0.06, -0.84, 21.39], [-5.43, -9.0, 21.97], [0.14, -11.46, 21.42], [-0.01, -4.34, 21.88], [-4.81, -2.49, 22.25], [-3.43, -3.49, 7.06], [-1.72, -5.37, 6.81], [-3.43, -8.65, 7.07], [-3.42, -11.08, 7.68], [-1.72, -1.3, 7.75], [-3.43, -6.45, 8.46], [-1.71, -9.19, 8.9], [-1.72, -4.16, 9.14], [-1.71, -12.4, 9.35], [-3.43, -2.31, 9.38], [-3.43, -8.16, 10.58], [-3.43, -10.87, 10.68], [-1.72, -6.32, 10.85], [-1.72, -1.31, 11.07], [-3.43, -4.09, 11.42], [-1.71, -9.19, 12.12], [-1.71, -12.1, 12.5], [-3.43, -1.99, 12.88], [-1.71, -5.02, 13.14], [-3.43, -7.01, 13.21], [-3.43, -10.35, 14.05], [-1.71, -8.44, 14.62], [-1.71, -1.1, 14.65], [-3.43, -3.79, 14.72], [-1.71, -11.9, 15.21], [-1.71, -5.94, 15.61], [-3.43, -8.09, 16.54], [-1.71, -3.34, 16.82], [-3.43, -1.09, 17.02], [-3.43, -11.5, 17.1], [-3.44, -5.48, 17.68], [-1.75, -9.63, 17.73], [-3.42, -3.06, 18.74], [-1.75, -7.21, 18.84], [-1.68, -1.22, 19.37], [-1.74, -11.62, 19.38], [-3.48, -9.41, 19.74], [-1.71, -4.58, 19.92], [-3.43, -6.94, 20.96], [-3.44, -0.61, 21.27], [-1.49, -9.3, 21.66], [-3.46, -11.47, 21.8], [-3.37, -4.55, 21.9], [-1.96, -2.46, 21.97], [0.43, -8.98, 33.89], [0.36, -11.34, 34.15], [0.49, -6.63, 34.13], [-5.15, -5.8, 32.12], [-5.27, -8.19, 32.08], [-0.74, -9.77, 32.08], [0.43, -8.98, 30.08], [-1.87, -8.22, 30.09], [-4.14, -9.75, 30.09], [-5.16, -5.81, 28.08], [-5.31, -8.22, 28.03], [-0.7, -9.75, 28.05], [0.45, -8.99, 26.02], [-1.81, -8.23, 26.09], [0.57, -6.62, 26.06], [-5.19, -5.85, 23.94], [-5.29, -8.33, 23.86], [-0.12, -10.07, 22.86], [-4.29, -12.16, 33.89], [-6.07, -1.8, 34.15], [-4.23, -9.81, 34.13], [-3.0, -8.98, 32.12], [-3.13, -11.37, 32.08], [-0.31, -0.23, 32.08], [-4.29, -12.16, 30.08], [0.27, -11.39, 30.09], [-3.71, -0.21, 30.09], [-3.0, -8.99, 28.07], [-3.14, -11.39, 28.09], [-0.28, -0.19, 28.06], [-4.28, -12.1, 26.02], [0.26, -11.37, 26.05], [-4.15, -9.73, 26.07], [-3.0, -8.95, 24.08], [-3.21, -11.42, 23.8], [-0.52, -0.32, 24.49], [-3.86, -2.62, 33.89], [-3.93, -4.98, 34.15], [-3.8, -0.27, 34.13], [-0.86, -12.16, 32.12], [-2.7, -1.83, 32.08], [-5.03, -3.41, 32.08], [-3.86, -2.62, 30.08], [-6.16, -1.86, 30.09], [-1.57, -3.39, 30.09], [-0.86, -12.16, 28.08], [-2.73, -1.85, 28.07], [-4.99, -3.39, 28.05], [-3.86, -2.62, 26.04], [-6.06, -1.75, 26.26], [-3.75, -0.24, 26.1], [-0.94, -12.25, 24.11], [-2.65, -2.01, 23.76], [-5.03, -3.32, 23.99], [-1.71, -5.8, 33.89], [-1.79, -8.16, 34.15], [-1.65, -3.45, 34.13], [-0.43, -2.62, 32.12], [-0.55, -5.01, 32.08], [-2.89, -6.59, 32.08], [-1.72, -5.8, 30.08], [-4.01, -5.04, 30.09], [0.58, -6.57, 30.09], [-0.43, -2.61, 28.14], [-0.57, -5.02, 28.1], [-2.89, -6.59, 28.11], [-1.75, -5.85, 26.11], [-4.05, -5.03, 26.02], [-1.64, -3.46, 26.22], [-0.37, -2.61, 24.4], [-0.27, -4.89, 24.72], [-3.02, -6.62, 24.31]], "relaxed_positions_A": [[-0.0, -3.49, 7.06], [-5.15, -5.37, 6.81], [-0.0, -8.65, 7.07], [0.01, -11.08, 7.68], [-5.15, -1.3, 7.75], [-0.0, -6.45, 8.46], [-5.14, -9.19, 8.9], [-5.15, -4.16, 9.14], [-5.14, -12.4, 9.35], [-0.0, -2.31, 9.38], [-0.0, -8.16, 10.58], [0.0, -10.87, 10.68], [-5.15, -6.32, 10.85], [-5.14, -1.31, 11.07], [-0.0, -4.09, 11.42], [-5.14, -9.19, 12.12], [-5.14, -12.1, 12.5], [0.0, -1.99, 12.88], [-5.14, -5.02, 13.14], [0.0, -7.01, 13.21], [0.0, -10.35, 14.05], [-5.14, -8.44, 14.62], [-5.14, -1.1, 14.65], [0.0, -3.79, 14.72], [-5.14, -11.9, 15.21], [-5.14, -5.94, 15.61], [0.0, -8.09, 16.54], [-5.14, -3.34, 16.82], [0.0, -1.09, 17.02], [0.0, -11.5, 17.12], [0.0, -5.54, 17.69], [-5.13, -9.65, 17.72], [0.01, -3.08, 18.74], [-5.13, -7.18, 18.9], [-5.14, -1.23, 19.4], [-5.1, -11.67, 19.42], [0.03, -9.33, 19.61], [-5.11, -4.6, 19.99], [-0.03, -6.88, 20.97], [0.09, -0.87, 21.4], [-5.46, -9.02, 22.06], [0.19, -11.5, 21.53], [0.01, -4.35, 21.88], [-4.71, -2.48, 22.46], [-3.43, -3.49, 7.06], [-1.72, -5.37, 6.81], [-3.43, -8.65, 7.07], [-3.42, -11.08, 7.68], [-1.72, -1.3, 7.75], [-3.43, -6.45, 8.46], [-1.71, -9.19, 8.9], [-1.72, -4.16, 9.14], [-1.71, -12.4, 9.35], [-3.43, -2.31, 9.38], [-3.43, -8.16, 10.58], [-3.43, -10.87, 10.68], [-1.72, -6.32, 10.85], [-1.72, -1.31, 11.07], [-3.43, -4.09, 11.42], [-1.71, -9.19, 12.12], [-1.71, -12.1, 12.5], [-3.43, -1.99, 12.88], [-1.71, -5.02, 13.14], [-3.43, -7.01, 13.21], [-3.43, -10.35, 14.05], [-1.71, -8.44, 14.62], [-1.71, -1.1, 14.65], [-3.43, -3.79, 14.72], [-1.71, -11.9, 15.21], [-1.71, -5.94, 15.61], [-3.43, -8.09, 16.54], [-1.71, -3.34, 16.82], [-3.43, -1.09, 17.02], [-3.42, -11.52, 17.14], [-3.43, -5.51, 17.65], [-1.73, -9.64, 17.73], [-3.42, -3.06, 18.76], [-1.76, -7.22, 18.92], [-1.67, -1.21, 19.4], [-1.72, -11.58, 19.45], [-3.49, -9.42, 19.78], [-1.73, -4.63, 19.95], [-3.47, -6.98, 21.04], [-3.43, -0.61, 21.31], [-1.48, -9.4, 21.64], [-3.46, -11.48, 21.9], [-3.4, -4.61, 21.98], [-1.92, -2.51, 21.91], [0.33, -9.03, 33.72], [0.26, -11.39, 33.98], [0.39, -6.68, 33.96], [-5.25, -5.85, 31.95], [-5.37, -8.24, 31.91], [-0.84, -9.81, 31.91], [0.33, -9.03, 29.91], [-1.97, -8.26, 29.92], [-4.24, -9.79, 29.92], [-5.25, -5.86, 27.98], [-5.36, -8.27, 27.94], [-0.79, -9.81, 27.96], [0.37, -9.02, 26.03], [-1.86, -8.27, 26.05], [0.47, -6.69, 26.0], [-5.3, -5.93, 23.99], [-5.3, -8.38, 23.94], [-0.12, -10.12, 22.89], [-4.39, -12.21, 33.72], [-6.17, -1.85, 33.98], [-4.32, -9.86, 33.96], [-3.1, -9.03, 31.95], [-3.22, -11.42, 31.91], [-0.41, -0.28, 31.91], [-4.39, -12.21, 29.91], [0.17, -11.44, 29.92], [-3.81, -0.26, 29.92], [-3.07, -9.06, 27.98], [-3.22, -11.44, 27.97], [-0.39, -0.24, 27.95], [-4.38, -12.19, 25.91], [0.19, -11.38, 25.97], [-4.25, -9.81, 26.01], [-3.08, -8.96, 24.17], [-3.21, -11.4, 23.87], [-0.62, -0.39, 24.38], [-3.96, -2.67, 33.72], [-4.03, -5.03, 33.98], [-3.9, -0.32, 33.96], [-0.96, -12.21, 31.95], [-2.8, -1.88, 31.91], [-5.13, -3.46, 31.91], [-3.96, -2.67, 29.91], [-6.26, -1.91, 29.92], [-1.67, -3.44, 29.92], [-0.95, -12.2, 27.95], [-2.82, -1.87, 27.99], [-5.14, -3.45, 27.99], [-4.0, -2.69, 26.07], [-6.17, -1.8, 26.2], [-3.89, -0.32, 26.06], [-1.03, -12.34, 24.17], [-2.92, -2.13, 23.67], [-5.16, -3.35, 24.1], [-1.81, -5.85, 33.72], [-1.88, -8.21, 33.98], [-1.75, -3.5, 33.96], [-0.53, -2.67, 31.95], [-0.65, -5.06, 31.91], [-2.98, -6.63, 31.91], [-1.82, -5.85, 29.91], [-4.11, -5.09, 29.92], [0.48, -6.62, 29.92], [-0.55, -2.65, 28.03], [-0.64, -5.05, 28.0], [-3.01, -6.66, 28.01], [-1.83, -5.89, 26.08], [-4.1, -5.07, 25.99], [-1.79, -3.5, 26.15], [-0.49, -2.68, 24.42], [-0.41, -4.95, 24.62], [-3.15, -6.69, 24.35]], "largest_force_eV_per_A": 0.041}, "notes_on_the_results": {"warnings": ["The joined cell has rearranged, moving an atom of H in PrH₂ by 1.4 Å, and another search could end elsewhere.", "The crystals have begun to react or mix, and the values include that. These atoms have lost at least half of their shortest bonds to their own crystal, and are bonded to the other: 1 H of PrH₂ (from Pr to Ti)."]}, "run_times": ["structure search with the learned potential PET-MAD and D3 (160 atoms): 285 s on 16 vCPUs (Intel Xeon).", "r²SCAN+rVV10 relaxation of a slab in our DFT code, 7 runs (72 to 160 atoms): 67 to 1,831 s each on 16 vCPUs (AMD EPYC, Intel Xeon).", "r²SCAN+rVV10 single point of a slab in our DFT code, 3 runs (160 atoms): 300 to 415 s each on 60 vCPUs (Intel Xeon).", "r²SCAN+rVV10 single point of a slab in our DFT code, 4 runs (72 to 88 atoms): 44 to 364 s each on 16 vCPUs (AMD EPYC, Intel Xeon)."]}